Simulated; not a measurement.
{"formula": "K2Ca4Si8O21", "space_group": "P-1", "property": "orbital make-up of the electronic states", "method": {"name": "r²SCAN, with Löwdin's projections of the states", "program": "our DFT code", "known_error": "In our tests on 61 crystals, our DFT code and VASP agreed within 0.05 eV on a centre and 1 point on a share nine times in ten, but another choice of orbitals often changes a share by 10 to 60% of itself, and typically moves a centre by 0.1 eV, or by 0.3 for an early metal's d and 0.7 for a metal's p."}, "notes": ["Our DFT code projects the states on free atoms' orbitals, made orthogonal by Löwdin's method, and our own script averages over energy, so counts and shares are approximate.", "A shell's centre is the mean energy of the middle 80% of its filled states, over all its element's atoms, and its marks are the means around their 10% and 90% points. Its count includes its share of the bonds, so a formally empty shell has one too.", "What a shell has below the lowest energy that is counted, as in the 2s bands of N, O and F, is left out, so its count can be short.", "Energies are from the valence-band top, and states are counted down to −12 eV, or −17 for K 3p. A shell may have gaps between its marks, so its centre is a mean and needn't be a level. Weight in a distant band can pull a mark far out, and the centre too.", "The shares of the highest filled and the lowest empty state are means over any states that are degenerate with them. Those within 0.3 eV can differ, since a flatter band nearby can outweigh that state.", "The empty d shell of Ca is projected on for the shares, and not for the counts.", "The d shell of Ca is wide enough to take in part of the neighbours' states, so its weight in the filled states can be too high.", "The remaining notes are on the crystal's structure and ground state.", "The gap in r²SCAN is typically 20 to 30% too narrow, by our tests."], "caution": "Some of these results are doubtful; see the notes after them.", "structure": {"cell": {"a": 6.804, "b": 7.098, "c": 11.222, "alpha": 96.68, "beta": 105.39, "gamma": 109.23}, "sites": [["K", "2i", 0.2399, 0.7107, 0.932], ["Ca", "2i", 0.1312, 0.2674, 0.4595], ["Ca", "2i", 0.1614, 0.7837, 0.3169], ["Si", "2i", 0.1643, 0.2011, 0.9713], ["Si", "2i", 0.3251, 0.0969, 0.7548], ["Si", "2i", 0.3707, 0.4715, 0.2432], ["Si", "2i", 0.4009, 0.7592, 0.6127], ["O", "1a", 0, 0, 0], ["O", "2i", 0.033, 0.3154, 0.8922], ["O", "2i", 0.1116, 0.0882, 0.6487], ["O", "2i", 0.1548, 0.4126, 0.2818], ["O", "2i", 0.1724, 0.6911, 0.5022], ["O", "2i", 0.3135, 0.1212, 0.8996], ["O", "2i", 0.348, 0.3463, 0.1057], ["O", "2i", 0.3763, 0.1239, 0.4138], ["O", "2i", 0.3826, 0.8919, 0.7382], ["O", "2i", 0.414, 0.5426, 0.6532], ["O", "2i", 0.4499, 0.7173, 0.2411]], "relaxed_in": "r²SCAN", "starting_structure": "a measured one from the Crystallography Open Database"}, "values": {"filled_shells": {"K 3p": {"electrons_per_atom": 6.0, "centre_eV": -11.2, "lower_mark_eV": -11.3, "upper_mark_eV": -11.1}, "Si 3p": {"electrons_per_atom": 0.9, "centre_eV": -4.46, "lower_mark_eV": -7.3, "upper_mark_eV": -1.6}, "O 2p": {"electrons_per_atom": 5.2, "centre_eV": -2.53, "lower_mark_eV": -6.2, "upper_mark_eV": -0.5}}, "shares_within_0.3_eV_of_the_valence_band_top_percent": {"O 2p": 95, "Ca 3d": 1, "Si 3p": 1, "the rest": 2}, "shares_within_0.3_eV_of_the_conduction_band_bottom_percent": {"Ca 3d": 3, "O 2p": 3, "Si 3p": 1, "the rest": 93}, "shares_of_the_highest_filled_state_percent": {"O 2p": 96, "Ca 3d": 2, "Si 3p": 1, "the rest": 2}, "shares_of_the_lowest_empty_state_percent": {"Ca 3d": 3, "O 2p": 1, "Si 3p": 1, "the rest": 96}}, "ground_state": {"method": "r²SCAN", "program": "our DFT code", "energy_above_hull_meV_per_atom": 0, "magnetic_order": "none"}, "notes_on_the_results": {"notes": ["The highest energy at which K 3p holds most of the states is −11.08 eV, and the next band begins 1.85 eV above that.", "The rest of the states lies in shells that aren't named, such as most elements' outer s, or in no orbital, as between the atoms. At the conduction-band bottom it is so large that the named shells are a poor description. Most metals' empty p shells aren't projected on, so their neighbours' counts and shares take in part of that weight."]}, "run_times": {"this_property": ["Our DFT code, r²SCAN single point with density of states, 2 runs (35 atoms, 48 k-points, 486-point k-mesh for the density of states): 1.9 to 2.0 min each on 16 vCPUs (AMD EPYC).", "Of these, the runs added for the analysis of the shells (methods run: r²SCAN) used 30 vCPU-minutes.", "Of these, the runs added for the analysis of the band edges (methods run: r²SCAN) used 33 vCPU-minutes.", "A calculation may also rest on runs that weren't added for it."]}}